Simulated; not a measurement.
{"formula": "Ag2SnSe2S", "space_group": "Cmc2_1", "property": "refractive index and optical absorption", "method": {"name": "r²SCAN+rVV10 by independent particles, moved to HSE06's gap, without excitons, local fields, phonons or spin–orbit coupling", "program": "dft", "known_error": "In our tests on 54 crystals with direct gaps over 1.2 eV, it missed the refractive index measured below the gap by 3% on average, while Abbe numbers were about a quarter too high, and absorption near the edge was often only half the measured."}, "notes": ["The onsets share the error of HSE06's gap. In our tests on 80 compounds of Cu or Ag, HSE06 missed the measured gap by 0.35 eV on average, and was usually too narrow.", "The remaining notes are on the crystal's structure and ground state.", "The ground state's two gaps alone don't show whether spin–orbit coupling has inverted the bands.", "r²SCAN+rVV10 puts Cu's and Ag's filled d levels too high, so such a compound's gap is typically 0.6 to 1.1 eV too narrow, and can close."], "caution": "Some of these results are doubtful; see the notes after them.", "values": {"refractive_index_at_long_wavelengths": 2.9, "electronic_permittivity": 8.39, "refractive_index_at_589_nm": 2.95, "refractive_index_at_589_nm_by_polarisation": {"along a": 3.42, "along b": 2.79, "along c": 2.63}, "birefringence_at_long_wavelengths": 0.072, "birefringence_at_589_nm": 0.786, "abbe_number": null, "onset_of_direct_absorption_at_1_per_μm_eV": 0.9, "onset_above_band_gap_eV": 0.09, "onset_of_direct_absorption_at_10_per_μm_eV": 1.85, "direct_absorption_at_589_nm_per_μm": 18, "efficiency_of_an_ideal_solar_cell_0.5_μm_thick_by_direct_absorption_percent": 24.9}, "structure": {"cell": {"a": 12.493, "b": 7.324, "c": 6.826}, "sites": [["Ag", "8b", 0.1465, 0.1598, 0], ["Sn", "4a", 0, 0.3315, 0.4779], ["Se", "8b", 0.1699, 0.178, 0.3801], ["S", "4a", 0, 0.3517, 0.8466]], "relaxed_in": "r²SCAN+rVV10", "starting_structure": "a calculated one from the Alexandria database"}, "ground_state": {"method": "r²SCAN+rVV10", "program": "dft", "energy_above_hull_meV_per_atom": 39, "magnetic_order": "none"}, "notes_on_the_results": {"notes": ["Every transition is moved up by 0.56 eV, which makes the least direct gap 0.88 eV, as in HSE06. The band gap in HSE06 is 0.82 eV, and without phonons nothing is absorbed between the two.", "The transition across r²SCAN+rVV10's least direct gap, at Γ, is allowed: its Kane energy 2|p|²/m is 3.94 eV, as a mean over polarisations (0.00 along a, 4.9 along b and 6.9 along c). That is summed over the 2 transitions within about 0.03 eV of the lowest.", "Some polarisation reaches 1 per μm at 0.88 eV, and at 1.17 eV all of them do, a spread of 0.29 eV. By axis, it is first reached at 1.17 eV along a, 0.88 eV along b and 0.90 eV along c.", "Up to 8 eV, the mean ε₂, smoothed, has peaks of 4.0 at 2.1 eV, 5.4 at 3.0 eV, 6.8 at 4.3 eV and 7.1 at 5.5 eV.", "Light of 589 nm lies above the direct gap, so the index there is the real part of a complex one, which we haven't tested and which can change fast with the wavelength. The mean index doesn't rise from 656 nm to 486, where it is 3.07 and 2.92, so it has no Abbe number.", "Sunlight (AM1.5G) offers 53.5 mA/cm² above the band gap of 0.82 eV, of which a film 500 nm thick on a mirror, with no reflection at its front, absorbs 51.1 by direct transitions. With only the radiative loss of a perfect absorber with that gap, a film's efficiency would be 24.9%. That is as uncertain as the absorption near the edge.", "The shift exceeds the gap that it corrects, so the strength of the absorption near the edge is uncertain.", "Spin–orbit coupling, which is left out, narrows the least direct gap by 0.05 eV, and may move the onsets by as much."]}, "run_times": {"this_property": ["HSE06 single point with band energies, 2 runs (12 atoms, 60 k-points): 39 s (bands at 1 k-point) and 2.6 min (bands at 5 k-points) on 16 vCPUs.", "HSE06 single point (12 atoms, 60 k-points): 3.2 min on 16 vCPUs (Intel Xeon).", "r²SCAN+rVV10 single point with independent-particle optics, 2 runs (12 atoms, 5×5×5 k-mesh): 51 s (1 k-point for the optics, 16 empty bands) and 8.9 min (57 empty bands) on 4 vCPUs (AMD EPYC).", "Together these used 2.4 vCPU-hours."]}}